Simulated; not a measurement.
{"formula": "Y3Ir2Si3", "space_group": "Cmcm", "property": "Bader charges", "method": {"name": "r²SCAN, with Bader's analysis of the density", "program": "our DFT code", "known_error": "In our tests on over 100 crystals, our DFT code's and VASP's mean charges of an element differed by 0.01 e in the median, and by about 0.3 e at most, in perchlorates, where our DFT code's match a calculation with all the electrons."}, "notes": ["Sites are numbered by element in the order of the structure's list, and are given only where an element's atoms differ by 0.05 e or more.", "A Bader charge is not an oxidation state: in a salt it's usually smaller, and in an alloy it also counts how the atoms share the space.", "Our own script averages the atoms' charges, and gives any maximum of the density on a bond between two like atoms of a non-metal or metalloid to those atoms.", "Electrons between the atoms, as in an electride, count as an atom's unless the density has a maximum there.", "The values leave out spin–orbit coupling."], "values": {"mean_charges_e": {"Y": 1.65, "Ir": -1.83, "Si": -0.43}, "charges_of_unlike_sites_e": {"Si1": -1.3, "Si2": 0.0}, "mean_basin_volumes_Å3": {"Y": 15.2, "Ir": 24.9, "Si": 18.9}}, "structure": {"cell": {"a": 4.186, "b": 10.673, "c": 13.628}, "sites": [["Y", "4c", 0, 0.1445, 0.25], ["Y", "8f", 0, 0.4225, 0.1151], ["Ir", "8f", 0, 0.2865, 0.5812], ["Si", "4c", 0, 0.8339, 0.25], ["Si", "8f", 0, 0.1132, 0.039]], "relaxed_in": "r²SCAN", "starting_structure": "a calculated one, made by putting other elements into a structure from the Materials Project or the Crystallography Open Database and relaxing it with the learned potential PET-OMat"}, "ground_state": {"method": "r²SCAN", "program": "our DFT code", "energy_above_hull_meV_per_atom": 9, "magnetic_order": "none"}, "run_times": {"this_property": ["Our DFT code, r²SCAN single point with Bader charges (16 atoms, 324 k-points): 20 s on 16 vCPUs (AMD EPYC)."]}}